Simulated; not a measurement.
{"fragment": "HI", "formula": "HI", "covered_by": "Cl*, 8 in the cell, or 7.9 a nm²", "face": "Ru(0001)", "about": "Part of a network of reactions for the thermal atomic layer deposition of Ru on itself. The slab was cut from the crystal at rev-vdW-DF2's lattice (a = 2.711, c = 4.276 Å), and is 6.4 Å thick, with its lowest 50% of atoms held. In rev-vdW-DF2's tests of this slab with Cl, CO and an adatom, a finer k-mesh than the energies' moved an energy of adsorption by up to 0.01 eV (0.5%), a wider cell (where the site was the same) by 0.01 eV (0.6%), and more held layers by 0.07 eV (3.3%), where the percentages are of those energies' mean size.", "method": "Plane-wave PAW DFT in our DFT code. rev-vdW-DF2 made the structures and vibrations, from starts that learned potentials proposed, and r²SCAN+rVV10, optB88-vdW and RPBE are single points on those structures. optB88-vdW is close kin to rev-vdW-DF2, so their agreement shows little. RPBE has no dispersion, so it binds large fragments too weakly, to the slab and to each other. A star marks what is adsorbed. Energies are electronic, with no zero-point energy unless they say so. PET-MAD ran with D3 dispersion. The slab is Ru64, with its lowest 32 atoms held, in a cell of 1.02 nm² by 25 Å, with a dipole correction. Its k-mesh is 2×2 shifted for structures and 3×3 shifted for energies, which are extrapolated from a Gaussian smearing of 0.2 eV. Each energy had a search for lower electronic states. rev-vdW-DF2's also tested for a magnet, and the other methods have spin only where it found one. In a bond or a structure the slab's atoms are marked (s) and the layer's (l), and z is from the slab's highest atom under the layer alone. Atoms count as bonded within 1.22 times the sum of their covalent radii plus 0.1 Å, and hollows of different stacking aren't told apart. Wavenumbers are with the slab held still, so by the reduced mass the stretch of a bond to one of its atoms is too low, by up to about half where that atom is much the lighter. The layer is held still too, so the stretch of a heavy atom's bond to one of its light atoms can be several times too low. The layer's copies are spectators, and whatever the equation names is added to them. Every structure has that same count, which stay whole on the slab but are arranged anew, and its energy is taken against the layer alone, as its own search arranged it, which needn't be the lowest way. What is added can squeeze the spectators into the rest of a small cell, which can cost more than on a wide face at this coverage. Only a metal atom that is added, bare or in a complex, may bond to spectators, and not if one of its ligands is their like. Any other bond to one counts as another species, and so as another step. Whether such a layer would form, or last at a process's temperature, isn't tested here.", "the_layer_alone_in_rev-vdW-DF2": {"copies_by_their_bonds": {"Cl to 3 Ru": 8}}, "known_errors": ["Against 9 binding energies of H, O and small molecules on Ru, Rh and Ir, derived from measurements, the mean absolute error was 0.33 eV (29% of the mean size) in rev-vdW-DF2, 0.49 (43%) in r²SCAN+rVV10, 0.33 (29%) in optB88-vdW and 0.29 (25%) in RPBE. In rev-vdW-DF2, all of them were too strong. RPBE's error is mostly that of NH₃ and two alkanes, which it binds too weakly or not at all. In rev-vdW-DF2, 7 differences between them of over 0.2 eV (0.61 on average) were 25% off, and 100% had the right sign. So rev-vdW-DF2 missed our pass mark (0.2 eV and 25%, with differences under 50% off and 85% right in sign). Trends between faces are barely tested. No measured case had a halogen, a precursor or a large ligand, or was on Mo or a compound.", "That check is of clean faces. Among spectators only two values were checked, water's binding among O on Ru and CO's barrier to burning among O on Rh (with 0.44 of a layer, against the measured 0.5), and the mean absolute error was 0.18 eV (20% of the mean size) in rev-vdW-DF2, 0.33 (37%) in r²SCAN+rVV10, 0.18 (21%) in optB88-vdW and 0.27 (30%) in RPBE. These are too few for a pass.", "A lower arrangement may exist. A fragment that is no step's reactant has seldom had such a start.", "Of 161 random states and tops on covered faces, a search twice as long from another seed found one lower by over 0.1 eV for 29 (18%), by 1.12 eV at most, and only a higher one for 25. It found one for 1 of the 2 that had none.", "In 14 random cases with no spin in the narrower cells, VASP's r²SCAN+rVV10 gave the saddles' heights over their two ends within 0.008 eV of this program's on average (1.0% of their mean size), and 0.04 eV at worst."], "search": "The learned potential PET-MAD relaxed 56 starts, and then 32 changes to the lowest. Some were set aside, as it bonded to a spectator (22 starts); it broke up (15 starts). Another learned potential relaxed the lowest again. DFT relaxed 4 of the proposed structures.", "reaction": "HI(g) → HI*", "its_energy_eV": {"covered": {"rev-vdW-DF2": -0.19, "r²SCAN+rVV10": -0.21, "optB88-vdW": -0.25, "RPBE": 0.1, "range": "0.35 eV, 187% of their mean size (0.06 eV without RPBE)", "signs": "differ, but only by RPBE's"}, "clean": {"rev-vdW-DF2": -0.78, "r²SCAN+rVV10": -0.9, "optB88-vdW": -0.77, "RPBE": -0.17}}, "rise_from_the_clean_face_eV": {"rev-vdW-DF2": 0.59, "r²SCAN+rVV10": 0.68, "optB88-vdW": 0.52, "RPBE": 0.28, "range": "0.40 eV, 77% of their mean size (0.16 eV without RPBE)", "signs": "agree"}, "in_rev-vdW-DF2": {"bonded": "it lies clear of the slab", "bonded_on_the_clean_face": "I to 1 Ru", "bonds_to_the_slab_Å": "none, and the nearest contact is 4.20 Å", "own_bonds_Å": {"I1–H2": 1.63}, "bader_charge_e": 0.02, "bader_charges_e": {"I1": 0.06, "H2": -0.04}, "work_function_eV": {"the_layer_alone": 5.5, "with_it": 5.6}, "wavenumbers_cm-1": "15 15 28 150 154 2174", "to_the_nearest_spectators_Å": ["H2–Cl(l) 2.64", "I1–Cl(l) 3.96", "I1–Cl(l) 3.99"], "structure_Å": "I1 0.00 0.00 5.17; H2 -0.55 0.96 3.97; Cl(l) -1.59 2.37 1.99; Cl(l) 1.96 1.28 1.97; Cl(l) -2.15 -1.08 1.99"}, "notes": ["HI* is bound differently on the clean face (I to 1 Ru), so the two faces' values are of unlike states."], "doubts": ["Some of these results are doubtful; see the notes after them."], "notes_on_the_results": {"doubts": ["In rev-vdW-DF2 1 of 4 starts of HI* didn't stay as they were. The lowest of those bonded to a spectator, or changed or pushed off one, 0.12 eV above the given state.", "In rev-vdW-DF2 2 of 3 starts of HI* on the clean face didn't stay as they were. The lowest of those became H* + I*, 2.30 eV below the given state, which may be short-lived."]}, "run_times": ["a search for a fragment's layers with the learned potential PET-MAD (77 atoms): 969 s on 16 vCPUs (AMD EPYC).", "anneals by molecular dynamics, and relaxations with a learned potential, and not DFT (72 atoms): 105 s on one shared H100.", "relaxations with a learned potential, and not DFT, 2 runs (72 to 74 atoms): 1 to 2 s each on one shared H100.", "rev-vdW-DF2 relaxation of a slab in our DFT code, 8 runs (72 to 74 atoms): 48 to 615 s each on 16 vCPUs (AMD EPYC, Intel Xeon).", "rev-vdW-DF2 single point on a slab in our DFT code, with a search for lower electronic states, 4 runs (72 to 74 atoms): 100 to 463 s each on 16 vCPUs (AMD EPYC, Intel Xeon).", "a search for a fragment's poses with the learned potential PET-MAD (66 atoms): 152 s on 16 vCPUs (AMD EPYC).", "a search for a fragment's poses among spectators with the learned potential PET-MAD (74 atoms): 220 s on 16 vCPUs (Intel Xeon).", "r²SCAN+rVV10 single point on a slab in our DFT code, with a search for lower electronic states, 2 runs (72 to 74 atoms): 206 to 520 s each on 16 vCPUs (AMD EPYC, Intel Xeon).", "optB88-vdW single point on a slab in our DFT code, with a search for lower electronic states, 2 runs (72 to 74 atoms): 58 to 82 s each on 16 vCPUs (AMD EPYC).", "RPBE single point on a slab in our DFT code, with a search for lower electronic states, 2 runs (72 to 74 atoms): 35 to 60 s each on 16 vCPUs (AMD EPYC, Intel Xeon).", "rev-vdW-DF2 force constants of an adsorbate by finite differences in our DFT code (74 atoms): 191 s on 16 vCPUs (AMD EPYC)."]}